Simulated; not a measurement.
{"formula": "Ba3AcMn2O8", "space_group": "Amm2", "property": "magnetic ground state among collinear orders", "method": {"name": "r²SCAN+U (U = 1.7 eV on Mn)", "program": "dft", "known_error": "On oxides and halides with a U in our tests, it told rightly whether a magnet has a net moment or is an antiferromagnet in 158 of 184, missed measured ordered moments by 0.3 μB on average, and gave an order to 10 of 11 that really have none."}, "notes": ["The moments are spins alone, and a site's is that within a sphere whose radius is about 0.4 of its atom's shortest bond.", "A label such as Mn1 counts that element's sites, in the structure's order.", "The values with spin–orbit coupling rest on a further run, with no atom moved and the spins started along c. All the others leave it out.", "The polarisation is averaged over about 0.1 eV."], "caution": "Some of these results are doubtful; see the notes after them.", "structure": {"cell": {"a": 5.658, "b": 5.657, "c": 12.977}, "sites": [["Ba", "2a", 0, 0, 0], ["Ba", "2a", 0, 0, 0.2854], ["Ba", "2b", 0.5, 0, 0.4947], ["Mn", "2a", 0, 0, 0.6397], ["Mn", "2b", 0.5, 0, 0.1386], ["Ac", "2b", 0.5, 0, 0.7765], ["O", "2a", 0, 0, 0.4927], ["O", "2a", 0, 0, 0.7927], ["O", "2b", 0.5, 0, 0.2896], ["O", "2b", 0.5, 0, 0.9816], ["O", "8f", 0.2569, 0.2451, 0.6442]], "relaxed_in": "r²SCAN+U (U = 1.7 eV on Mn)", "starting_structure": "a guess, made by putting other elements into another crystal's structure, and relaxing or resizing it with learned potentials"}, "values": {"magnetic_order": "ferromagnetic", "kind_of_order_is_decided_in_this_method": false, "net_moment_μB_per_formula_unit": 7.0, "magnetisation_T": 0.39, "site_moments_μB": {"Mn1": 3.1, "Mn2": 3.17, "O3": -0.05, "O4": -0.03}, "spin_polarisation_at_fermi_level_percent": 100, "whole_band_gap_of_the_insulating_spin_eV": 3.2, "with_spin_orbit": {"sizes_of_spin_moments_μB": {"Mn": 3.13}, "net_spin_moment_μB_per_formula_unit": 7.0}, "without_it_on_the_same_k_points": {"sizes_of_spin_moments_μB": {"Mn": 3.13}, "net_spin_moment_μB_per_formula_unit": 7.0}, "list_of_orders": [{"order": "parallel spins", "energy_meV_per_magnetic_atom": 0}, {"order": "spins opposed in none of the Mn1–Mn2 pairs at 4.00 Å and all at 7.07 Å", "energy_meV_per_magnetic_atom": 1.5}, {"order": "spins opposed in 1/4 of the Mn1–Mn2 pairs at 4.00 Å and 1/4 at 7.07 Å", "energy_meV_per_magnetic_atom": 66}, {"order": "spins opposed in half of the Mn1–Mn2 pairs at 4.00 Å and none at 7.07 Å", "energy_meV_per_magnetic_atom": 125}, {"order": "spins opposed in all of the Mn1–Mn2 pairs at 4.00 Å and all at 7.07 Å", "energy_meV_per_magnetic_atom": 311}]}, "ground_state": {"method": "r²SCAN+U", "program": "dft", "energy_above_hull_meV_per_atom": 0}, "notes_on_the_results": {"notes": ["By their coarse meshes of k-points, the list's energies can be several meV off.", "The magnetic order is undecided, since the lowest states are too close to rank with confidence. One of them has opposed spins and no net moment, and the values are for another. The pairs that O bridges at over 140° are Mn–O–Mn at 4.00 Å (175°).", "This is the lowest state found from ten collinear starts. The list's distances and energies, per Mn, are from rougher runs with fewer k-points, on the structure relaxed from parallel spins. With the full k-points, and relaxed only where that promised a gain, the best other state lies 1.5 meV per Mn higher. The list leaves out further states, from +125 up.", "The electrons with a U may settle in several states, and this is the lowest that a search found in this cell.", "It is a half-metal, with its gap in the minority spin.", "The crystal comes out as a metal with its U, which suits insulators: a U favours moments, and an order of charges or orbitals that would open a gap can be missed."]}}